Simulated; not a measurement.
{"formula": "Sr3Pd7B2", "space_group": "R-3m", "property": "plasma frequency and Fermi velocity", "method": {"name": "r²SCAN", "program": "The DFT code and BoltzTraP2 26.3.1", "known_error": "In our tests on 28 metals, its plasma frequencies missed the measured ones by 13% in the median and were mostly too high, most of all in the magnets Fe and FeSn, at 1.7 and 2.6 times the measured."}, "notes": ["BoltzTraP2 interpolated the bands from 5975 irreducible k-points. The sums over the Fermi surface are at 300 K, without spin–orbit coupling. The plasma frequency is Drude's, unscreened. All electrons are taken to have one mean free path λ, which isn't calculated. Correlations that make electrons heavier are left out."], "values": {"plasma_frequency_eV": 2.7, "rms_fermi_velocity_1e5_m_per_s": 4.76, "resistivity_times_mean_free_path_1e-16_ohm_m2": 34.6, "lowest_plasma_frequency_eV": 2.19, "highest_plasma_frequency_eV": 3.5, "resistivity_times_mean_free_path_along_best_axis_1e-16_ohm_m2": 22.1, "resistivity_times_mean_free_path_along_worst_axis_1e-16_ohm_m2": 48.2}, "structure": {"cell": {"a": 5.605, "c": 23.296}, "sites": [["Sr", "3a", 0, 0, 0], ["Sr", "6c", 0, 0, 0.1442], ["Pd", "3b", 0, 0, 0.5], ["Pd", "18h", 0.1654, 0.8346, 0.3962], ["B", "6c", 0, 0, 0.3314]], "relaxed_in": "r²SCAN", "starting_structure": "a calculated one, made by putting other elements into a structure from the Materials Project or the Crystallography Open Database and relaxing it with the learned potential PET-OMat"}, "ground_state": {"method": "r²SCAN", "program": "dft", "energy_above_hull_meV_per_atom": 3, "magnetic_order": "none"}, "notes_on_the_results": {"notes": ["The plasma frequency is 2.19 eV in the ab plane and 3.50 along c, with a root mean square of 2.70. On their own k-mesh, these sums have 0.22 states per eV and atom at the Fermi level.", "The resistivity times λ is 48.2 × 10⁻¹⁶ Ω m² in the ab plane and 22.1 along c, with a harmonic mean of 34.6."]}, "run_times": {"this_property": ["r²SCAN single point with band energies (12 atoms, 196 k-points, bands at 48 k-points): 19 s on 4 vCPUs (AMD EPYC).", "r²SCAN single point with band energies, 17 runs (12 atoms, 196 k-points): from 11 s (bands at 132 k-points) to 30 s (bands at 320 k-points) on 16 vCPUs, summing to 6.8 min.", "BoltzTraP2, band interpolation and Boltzmann transport, 5 runs (12 atoms): from 4 s (4 bands, 48 irreducible k-points) to 46 s (5 bands, 2,128 irreducible k-points) on 4 vCPUs (AMD EPYC), summing to 70 s.", "BoltzTraP2, band interpolation and Boltzmann transport (12 atoms, 5 bands, 5,975 irreducible k-points): 2.4 min on 32 vCPUs (AMD EPYC).", "Together these used 3.2 vCPU-hours."]}}